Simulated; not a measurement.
{"film": "amorphous Ga–Zn oxide (Ga:Zn = 1:1)", "defect": "one added Cl", "series": "Added Cl atoms in amorphous Ga–Zn oxide (Ga:Zn = 1:1), from site to site", "method": "Plane-wave PAW DFT in our DFT code, at the one k-point (¼, ¼, ¼) and at the film's own fixed lattice. r²SCAN found the structures, with the middle of a smooth cutoff at 330 eV in the searches and then at 540 eV. HSE06, DD-PBE0 and HISS are single points at those structures, at 510 eV. DD-PBE0 has 1/ε∞ = 0.306 of exact exchange, by the film's calculated ε∞, and HISS is a double range-separated hybrid. An even number of electrons was relaxed without spin, and then tested for a lower magnetic state in r²SCAN, but not in the hybrids. \"HSE06, relaxed\" is no single point, but has each structure converged again in HSE06. At each charge DFT relaxed starting structures about the site. Where a first round of those gave a form of the wanted sort, with an even number of electrons, a learned potential proposed more. The lowest form of that sort was taken, which needn't be the lowest in the cell. Where hops were searched, it then settled, step by step, into any lower minimum that it reaches with its charge kept, either over less than 0.2 eV or, if that minimum is no hop away, by a way no higher than its lowest hop. The film wasn't annealed about it. Only the ion Cl⁻ was searched, between the film's atoms or in the place of an O that it pushes out. The first starts lay within about 3.5 Å of the chosen O, and were followed wherever they relaxed to. A formation energy has the Fermi level at the same method's conduction edge, counts Cl from ½Cl₂ at rest, and has Kumagai and Oba's correction for a charge's images. The edges are from a 2×2×2 mesh through Γ. Electrons that spread over more than a quarter of the atoms are the band's, and give no value. Atoms' charges and spins, lengths and harmonic wavenumbers are r²SCAN's, the last with all but the defect's own atoms held. A free energy adds the ideal gases, those atoms' modes and an O₂'s spin states, less the chosen O's three modes for each O of the film that those atoms include or replace, and no other change in the film's vibrations or edges. To see whether the glass itself had relaxed, each of r²SCAN's forms was undone and relaxed, which can miss a gain. A form one hop away wasn't, and may include one. It's the end of a hop that was recorded, and others may end lower. In, Ga and Zn count as bonded to O, F or N within 2.65, 2.35 and 2.5 Å, and to Cl within 0.35 more. Two anions are bonded within 2.1 Å, or 2.3 with Cl. A metal's count of O leaves out an added O₂. Its bond to O is broken or made if it passes that length by 0.15 Å on both sides. Coordinates are in Å from the middle of the defect's anions, or from the O that has most of a lone hole, as are a form's distances to the chosen site and to other forms. The film's change leaves out any atom that is added or taken out, with its bonds.", "film's_making": "The film is modelled by 8 cubic, periodic and stoichiometric cells of 162 atoms, with no surface and no hydrogen of their own. A learned potential cooled each from a melt, at 10 K/ps from 1,900 to 700 K, at no pressure. r²SCAN relaxed the cells to zero pressure, though a cube keeps a shear stress of about 1 GPa, and aged them: it put a vacancy (neutral, and +2) or a proton at each O, or a hydride beside each metal atom, relaxed, undid that and relaxed again, and kept any form that was over 0.04 eV lower with no O–O or metal–metal bond. A wider search can still find lower ones. A sputtered or ALD film isn't made so, and its structure may differ.", "known_errors": "At 30 sites of ten such defects in three compositions, r²SCAN's search was repeated with up to twice the starts and other random shakes. Of their 55 forms, 51 kept their energy within 0.05 eV. The other four differed by 0.3 to 0.5 eV (20 to 35% of r²SCAN's mean gap), two each way, so a search can miss a lower form. In cells four times as large, relaxed again in r²SCAN at the lower cutoff and with no new search, 55 formation energies moved by 0.13 eV, and 39 levels by 0.12 (root mean squares; both about 9% of that gap). Those of charged added O, of two holes and of two trapped electrons moved by up to 0.5. At the same structures, 16 r²SCAN levels differed in VASP by 0.04 eV, and 47 formation energies by 0.08 (root mean squares; 3 and 6% of that gap).", "lab_check": "No energy or level of this defect in an amorphous film was compared with a measurement, so those and their trends with composition are unchecked. In crystals, the enthalpies of making ZnCl₂, GaCl₃ and InCl₃ from their metals' oxides and Cl₂, with O₂ given off, were compared with measured ones, at 298 K and with r²SCAN's harmonic modes. HSE06's were 0.06 eV off for each Cl (a root mean square; 25% of these small enthalpies), within our bar of 0.2 eV, r²SCAN's 28%, DD-PBE0's 24% and HISS's 9%. HSE06's changes between metals were off by 12% of the measured changes, within our bar of 50%. None has dispersion, which would lower these open crystals, so errors may cancel there. HSE06's gap of amorphous InGaZnO₄ is 21% under measured ones, and DD-PBE0's and HISS's are 8 to 9% over.", "cell": {"atoms": "Ga36 Zn36 O90", "side_Å": 12.65, "film's_density_g/cm³": 5.17}, "site": "cell 8, site 152, an O that was chosen at random, apart from its cell's others", "cell's_gap_eV": {"r²SCAN": 1.34, "HSE06": 2.56, "DD-PBE0": 3.82, "HISS": 3.46, "HSE06, relaxed": 2.6}, "calculated_static_permittivity_in_the_correction": 10.8, "charges": [{"charge": "−1", "starting_structures": "45", "it_is": "a chloride ion", "its_anions": [{"atom": "Cl", "its_metals_(and_how_many_O_each_has)": "Zn at 2.39 Å (3 O), Zn at 2.46 Å (4 O), Zn at 2.75 Å (4 O)", "Bader_charge_e": -0.68}], "from_the_chosen_site_Å": 3.24, "film's_change": {"furthest_move": "O by 2.86 Å", "move_over_0.5_Å": "4 O, 2 Zn and 2 Ga", "bonds_broken": "2 Ga–O and 4 Zn–O", "bonds_made": "5 Ga–O and 2 Zn–O"}, "atoms_within_3.5_Å_xyz": "Cl 0.00 0.00 0.00; Zn 2.02 -1.27 -0.10; Zn 1.62 1.57 0.98; Ga -0.58 0.14 2.64; Zn -2.09 0.07 -1.78; O 1.41 2.50 -0.78; O -2.04 -0.84 2.08; O -1.86 2.00 -1.34; Ga -2.05 -2.15 0.80; O 1.37 -2.21 -1.65; Zn -2.31 1.96 0.56; O -1.19 1.86 2.19; Zn 0.10 2.26 -2.15; O 3.08 0.34 0.38; O -2.60 -1.53 -0.84; O 1.24 0.46 2.86; O -0.49 -3.12 0.58", "its_own_atoms'_wavenumbers_cm⁻¹": [240, 209, 162], "formation_energy_eV": {"r²SCAN": -0.87, "HSE06": -0.77, "DD-PBE0": -1.35, "HISS": -1.19, "HSE06, relaxed": -0.78}, "of_which_the_images'_correction_in_r²SCAN_eV": 0.11, "to_add_for_a_free_energy_eV": {"against": "1 bar of Cl₂"}}], "note_on_the_runs": "A run of rough relaxations has up to four, with the time of all and the steps of the longest.", "run_times": ["rough r²SCAN relaxations of a search, in our DFT code, 15 runs (162 to 163 atoms): 56 to 934 s each on 4 vCPUs (AMD EPYC, Intel Xeon).", "relaxations with a learned potential, and not DFT (163 atoms): 6 s on one shared H100.", "r²SCAN relaxation and single point, in our DFT code, 2 runs (162 to 163 atoms): 194 to 257 s each on 8 vCPUs (AMD EPYC).", "single points in HSE06, DD-PBE0, HISS, with the search for lower states, in our DFT code, 2 runs (162 to 163 atoms): 39 to 40 s each on one H100.", "HSE06 relaxation and single point, in our DFT code, 2 runs (162 to 163 atoms): 22 to 25 s each on one H100.", "r²SCAN force constants by finite differences, in our DFT code, 2 runs (162 to 163 atoms): 182 to 286 s each on 8 vCPUs (AMD EPYC).", "the molecule Cl₂ in each method, with its modes, in our DFT code (2 atoms): 325 s on 8 vCPUs (Intel Xeon).", "single points in r²SCAN, HSE06, DD-PBE0, HISS, with the search for lower states, in our DFT code (162 atoms): 129 s on one H100.", "single points in HSE06, with the search for lower states, in our DFT code (162 atoms): 43 s on one H100."]}